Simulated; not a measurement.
{"material": "amorphous Si₈₇Zr₁₃ oxynitride with 57% N", "nominal_atomic_percent": {"N": 34.7, "O": 26.18, "Si": 34.03, "Zr": 5.09}, "how_its_cells_were_made": "The learned potential PET-MAD-S 1.6 cooled 6 melts of about 98 atoms (starting temperature 3800 to 4100 K) at 83 to 91 K/ps, with its pressure corrected to DFT's, to 45% of their starting temperature, and then to 300 K in a few ps. VASP, in r²SCAN+rVV10 without spin, then relaxed each glass's atoms and volume at 0 K. Springs kept the hot anions from pairing. So fast a quench leaves more disorder than a real glass has, and the composition may really crystallise or unmix.", "cell": "Number 1 of 6. One cell's values scatter about the glass's.", "atoms_in_the_cell": {"N": 34, "O": 25, "Si": 33, "Zr": 5}, "structure": {"method": "A learned potential's quench, last relaxed in r²SCAN+rVV10 by our DFT code.", "cubic_cell_side_angstrom": 10.347, "positions_angstrom": {"N": [[4.64, 4.99, 5.68], [3.02, 6.69, 9.99], [9.17, 2.76, 0.65], [2.83, 4.11, 8.53], [2.08, 5.79, 6.52], [5.43, 2.9, 7.67], [7.9, 6.03, 8.9], [1.45, 9.33, 3.75], [3.15, 8.69, 5.94], [8.83, 3.64, 8.29], [8.64, 8.06, 5.3], [3.08, 4.49, 1.15], [4.52, 6.11, 7.77], [0.45, 0.77, 2.06], [7.72, 8.74, 9.67], [9.97, 5.51, 1.86], [5.6, 7.33, 9.76], [0.63, 7.8, 5.62], [2.87, 3.85, 4.11], [4.27, 7.18, 1.97], [5.28, 4.14, 2.78], [6.77, 9.94, 5.01], [7.16, 1.71, 9.4], [0.76, 3.4, 6.31], [4.44, 9.44, 3.46], [0.24, 9.72, 9.98], [1.82, 0.35, 7.69], [9.65, 5.85, 6.9], [6.53, 7.57, 6.99], [4.13, 1.62, 1.93], [0.39, 5.23, 4.34], [9.83, 8.63, 7.92], [5.03, 2.28, 4.88], [2.8, 9.63, 0.78]], "O": [[7.17, 5.02, 1.14], [6.74, 8.3, 2.06], [9.66, 0.02, 4.56], [7.68, 1.64, 3.93], [5.16, 3.53, 0.07], [5.49, 9.94, 0.69], [4.45, 0.43, 6.83], [9.66, 8.13, 2.82], [3.67, 8.81, 8.46], [8.19, 4.15, 3.41], [4.28, 1.26, 9.61], [6.84, 2.39, 1.74], [1.57, 7.31, 1.74], [3.02, 2.53, 6.49], [7.95, 0.18, 1.23], [0.48, 3.31, 2.64], [7.09, 5.01, 6.48], [0.78, 4.71, 9.89], [8.12, 1.39, 6.59], [6.03, 7.39, 4.37], [1.55, 1.53, 4.52], [2.77, 7.11, 4.17], [1.39, 1.81, 0.13], [9.76, 7.26, 0.18], [9.86, 1.23, 8.32]], "Si": [[4.24, 3.24, 1.5], [3.48, 4.95, 7.13], [0.75, 0.46, 3.67], [10.26, 7.13, 1.73], [2.2, 7.28, 5.76], [6.97, 7.45, 8.73], [8.3, 5.05, 7.55], [8.07, 0.67, 5.13], [6.97, 8.31, 5.45], [9.41, 8.55, 9.59], [10.09, 8.58, 4.38], [6.96, 9.29, 0.76], [5.38, 8.08, 3.0], [9.63, 7.53, 6.59], [2.96, 7.85, 1.03], [4.67, 2.0, 6.53], [7.85, 1.71, 0.63], [0.26, 2.31, 1.36], [0.35, 10.12, 8.28], [1.28, 0.14, 0.69], [0.55, 5.07, 6.05], [6.97, 3.92, 2.36], [1.99, 2.89, 5.22], [9.76, 4.52, 3.18], [2.38, 4.99, 9.94], [8.36, 2.03, 8.1], [5.76, 5.96, 6.58], [5.51, 2.33, 9.2], [4.13, 0.45, 0.69], [3.23, 9.79, 7.23], [4.16, 7.34, 8.85], [3.03, 8.9, 4.21], [4.58, 3.87, 4.4]], "Zr": [[9.11, 4.86, 10.23], [5.75, 0.93, 3.55], [1.45, 2.54, 8.11], [2.08, 5.38, 3.04], [5.21, 5.78, 0.7]]}}, "density": {"method": "The volume that VASP's r²SCAN+rVV10 gave after the learned potential's quench.", "known_error": "It was 4% from the measured density (root mean square) in 45 oxide glasses and dense films.", "g_per_cm3": 3.39}, "thermal_conductivity": {"method": "Calculated by the harmonic theory of Allen and Feldman, in r²SCAN+rVV10 without spin, by our plane-wave PAW DFT code. That relaxed the cell's atoms again at its volume, to 0.003 eV/Å, and found its force constants by perturbation theory, at 500 eV and Γ. They were interpolated to 4×4×4 wavevectors, with the long-ranged forces of the Born charges. A mode's diffusivity sums its couplings to the others by the heat flux, and we gave that sum's delta function a Gaussian's standard deviation of 1.7 meV, which is four spacings of the lower half of the modes. The modes have Bose–Einstein statistics, and the structure is frozen at every temperature. Anharmonicity, the long free paths of sound waves, any electrons' heat and a film's interfaces are left out.", "known_error": "It usually reads low, and it failed its check on films. For about 55 bulk oxide glasses at room temperature, it gave a median 0.8 of the measured value, and 0.65 to 1.1 for eight in ten. About a quarter of those were measured as diffusivities, which we multiplied by our own heat capacities. For 19 oxide and nitride films the median was 0.8 too, but that range was 0.5 to 1.6, and it predicted the changes between one laboratory's films no better than assuming none. In–Zn and In–Ga–Zn oxides read 0.45 to 0.75, and no oxide of Hf or Zr could be checked. Other temperatures are nearly unchecked, and the cold values can be much lower still, as Si₃N₄'s was at 100 K.", "at_300_k_w_per_m_k": 1.14, "along_x_y_and_z_at_300_k_w_per_m_k": [1.19, 1.11, 1.13], "by_temperature_w_per_m_k": {"100 K": 0.452, "150 K": 0.702, "200 K": 0.892, "250 K": 1.03, "300 K": 1.14, "400 K": 1.29, "500 K": 1.38, "600 K": 1.43}}, "dielectric_response": {"method": "Perturbation theory in r²SCAN+rVV10 by our DFT code, on a shifted 2×2×2 mesh, with the ions' part from the harmonic modes at Γ. One soft mode can dominate that part in a cell.", "known_error": "These weren't themselves checked against measurements. In 356 oxide cells both constants were a median 2% above those of a method in VASP, whose static constant erred by about 25% against measured oxides. That one was 1.6 to 1.8 times too high for five of nine films with much La or Zr, and only 0.4 to 0.6 of the four highest measured constants, those of Nb₂O₅, SrTa₂O₆, LaLuO₃ and a bismuth borate.", "electronic_dielectric_constant": 3.95, "static_dielectric_constant": 10.1, "mean_born_charges_e": {"N": -2.45, "O": -2.07, "Si": 3.38, "Zr": 4.7}}, "run_times": ["r²SCAN+rVV10 relaxation, perturbation theory with a field and Allen–Feldman sums in our DFT code (97 atoms): 347 s on 16 vCPUs (AMD EPYC)."]}